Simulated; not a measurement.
{"formula": "Rb6SrBr8", "space_group": "R-3", "property": "effective masses", "method": {"name": "r²SCAN+rVV10 without spin–orbit coupling or phonons, as the bare bands' conductivity masses, averaged over each edge's carriers at 300 K", "program": "The DFT code and BoltzTraP2 26.3.1", "known_error": "We have no test on bands as narrow as its holes', whose masses depend strongly on the functional, and whose real carriers often hop as small polarons, while in our tests the electrons' masses of 12 semiconductors were 8% off HSE06's."}, "notes": ["A carrier's mass is the harmonic mean over directions.", "The distance to the next band is the least at one k-point, among the states within 0.1 eV of the edge.", "Values are capped at 50 mₑ. A heavier mass is only rough, and the interpolation's noise can make it far too light.", "Coordinates of k are in the reciprocal axes of the conventional cell.", "The remaining notes are on the crystal's structure and ground state.", "The gap of a halide in r²SCAN+rVV10 is typically 25 to 35% too narrow, by our tests."], "structure": {"cell": {"a": 9.983, "c": 20}, "sites": [["Rb", "18f", 0.0155, 0.4056, 0.9201], ["Sr", "3a", 0, 0, 0], ["Br", "6c", 0, 0, 0.3415], ["Br", "18f", 0.0083, 0.2548, 0.0855]], "relaxed_in": "r²SCAN+rVV10", "starting_structure": "a calculated one from the Alexandria database"}, "values": {"electron_mass_mₑ": 0.4, "electron_masses_by_direction_mₑ": {"in the ab plane": 0.4, "along c": 0.38}, "electron_density_of_states_mass_mₑ": 0.39, "effective_density_of_conduction_states_at_300_K_per_cm3": 6.1e+18, "conduction_bottom_at": "Γ", "distance_to_the_next_conduction_band_eV": 1.35, "hole_mass_mₑ": 18, "hole_masses_by_direction_mₑ": {"in the ab plane": 12, "along c": "over 50"}, "hole_density_of_states_mass_mₑ": 22, "effective_density_of_valence_states_at_300_K_per_cm3": 2.5e+21, "valence_top_at": "near k = (0.22, 0, 0.11)", "distance_to_the_next_valence_band_eV": 0.0}, "ground_state": {"method": "r²SCAN+rVV10", "program": "dft", "energy_above_hull_meV_per_atom": 26, "magnetic_order": "none"}, "notes_on_the_results": {"notes": ["The valence band comes within 0.02 eV of its top at Γ too.", "Holes, whose edge lies at a point near k = (0.22, 0, 0.11): 12.4 mₑ in the ab plane and 140 along c, with a harmonic mean of 17.8. Their band comes within 0.02 eV of that edge at Γ, where the gap counts as direct. Their density-of-states mass, with all bands and valleys, is 21.7 mₑ. At the edge's own wavevector, the next band lies 0.06 eV lower. Among the states within 0.1 eV of the edge, that vertical distance falls to zero."]}, "run_times": {"this_property": ["r²SCAN+rVV10 single point with band energies, 5 runs (15 atoms, 3×3×3 k-mesh): from 9 s (bands at 23 k-points) to 28 s (bands at 320 k-points) on 16 vCPUs (Intel Xeon), summing to 1.7 min.", "r²SCAN+rVV10 single point with band energies (15 atoms, 3×3×3 k-mesh, bands at 1 k-point): 13 s on 4 vCPUs (Intel Xeon).", "BoltzTraP2, band interpolation and Boltzmann transport (15 atoms, 9 bands, 240 irreducible k-points): 4 s on 4 vCPUs (Intel Xeon).", "Together these used 29 vCPU-minutes."]}}